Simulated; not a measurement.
{"formula": "Rb2LiGdCl6", "space_group": "Fm-3m", "property": "magnetic ground state among collinear orders", "method": {"name": "r²SCAN+rVV10", "program": "dft", "known_error": "On compounds whose moments are Gd's in our tests, it told rightly whether a magnet has a net moment or is an antiferromagnet in 74 of 88, and gave a net moment to 14 of the 68 antiferromagnets. Its competing phases and elements may have used any of our builds. Put on one zero, their energies agreed within 0.13 meV per atom in nine of ten, but about one magnetic run in fifty ended in another state."}, "notes": ["The moments are spins alone, and a site's is that within a sphere whose radius is about 0.4 of its atom's shortest bond.", "The gap of a halide in r²SCAN+rVV10 is typically 25 to 35% too narrow, by our tests."], "caution": "Some of these results are doubtful; see the notes after them.", "values": {"magnetic_order": "ferromagnetic", "kind_of_order_is_decided_in_this_method": false, "net_moment_μB_per_formula_unit": 7.0, "magnetisation_T": 0.3, "site_moments_μB": {"Gd": 6.94}, "list_of_orders": [{"order": "spins opposed in 2/3 of the Gd–Gd pairs at 7.29 Å", "energy_meV_per_magnetic_atom": -0.1}, {"order": "spins opposed in half of the Gd–Gd pairs at 7.29 Å", "energy_meV_per_magnetic_atom": 0.0}, {"order": "parallel spins", "energy_meV_per_magnetic_atom": 0}]}, "structure": {"cell": {"a": 10.303}, "sites": [["Rb", "8c", 0.25, 0.25, 0.25], ["Li", "4a", 0, 0, 0], ["Gd", "4b", 0.5, 0.5, 0.5], ["Cl", "24e", 0.244, 0, 0]], "relaxed_in": "r²SCAN+rVV10", "starting_structure": "a calculated one from the Materials Project"}, "ground_state": {"method": "r²SCAN+rVV10", "program": "dft", "energy_above_hull_meV_per_atom": 16}, "notes_on_the_results": {"notes": ["By their coarse meshes of k-points, the list's energies can be several meV off.", "The magnetic order is undecided, since the lowest states are too close to rank with confidence. One of them has opposed spins and no net moment, and the values are for another. The spins lie 7.3 Å or more apart and hardly couple, so they would be paramagnetic at all but the lowest temperatures.", "No state is clearly lower than this one, of those found from three collinear starts. The list's distances and energies, per Gd, are from rougher runs with fewer k-points, on the structure relaxed from parallel spins. With the full k-points, and relaxed only where that promised a gain, the best other state lies 0.1 meV per Gd lower. That is so slight that parallel spins are shown by convention."]}}